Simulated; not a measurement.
{"formula": "Mg2In2Se5", "space_group": "P-3m1", "property": "point defect", "of": {"defect": "In on Se's site", "site": ["Se", "2d", "1/3", "2/3", 0.404]}, "method": {"name": "r²SCAN+rVV10 supercell at one k-point, searched from several starting structures in PBEsol, corrected for its size, and set against HSE06's band edges", "program": "VASP 6.6.1, with our DFT code for the band edges and the permittivity, and pydefect 0.10.1 for the correction"}, "notes": ["Charges from +1 to −3 were calculated, in a supercell of 63 atoms whose images lie 10.6 Å apart. There, at one mean-value k-point, away from Γ, VASP relaxed 18 defect structures with PBEsol, and then, with r²SCAN+rVV10, the best at each charge that the defect held. A relaxation stops, often at its first step in the second functional, once it is predicted to gain under 4 meV more in the first or 8 meV in the second, and that gain is counted. One that runs out of steps may have up to 50 meV left. The size correction (after Kumagai and Oba) uses a static permittivity of 9.0 to 13.5 by axis. Of two sites it is on the one that is lowest at a charge of −3, by 1.83 eV in PBEsol. Its other charges were started only there, and on another site its levels may differ."], "caution": "Some of these results are doubtful; see the notes after them.", "structure": {"cell": {"a": 4.021, "c": 16.431}, "sites": [["Mg", "2d", "1/3", "2/3", 0.0957], ["In", "2d", "1/3", "2/3", 0.6714], ["Se", "1a", 0, 0, 0], ["Se", "2d", "1/3", "2/3", 0.404], ["Se", "2d", "1/3", "2/3", 0.8233]], "relaxed_in": "r²SCAN+rVV10", "starting_structure": "a calculated one, made by putting other elements into a structure from the Materials Project or the Crystallography Open Database and relaxing it with the learned potential PET-OMat"}, "values": {"host_band_gap_eV": 1.45, "stable_charges": [1, 0, -1], "further_charges_may_be_stable": true, "transition_levels": [{"charges": "+1/0", "above_valence_band_eV": 0.92, "below_conduction_band_eV": 0.53}, {"charges": "0/-1", "above_valence_band_eV": 1.0, "below_conduction_band_eV": 0.44}], "formation_energy_with_fermi_level_at_valence_band_top_eV": {"+1": 1.82, "0": 2.74, "-1": 3.75, "-2": 5.48, "-3": 7.36}, "formation_energy_with_fermi_level_in_mid_gap_eV": 2.55, "growth_for_these_energies": {"favours_the_defect": "most", "chemical_potentials_from_elements_at_0_K_eV": {"In": -0.45, "Se": -0.86}, "in_equilibrium_with": ["the phases into which the crystal would decompose, in its place", "solid MgSe from the Materials Project", "solid MgIn₂Se₄ from the Materials Project", "solid InSe from the Materials Project"]}, "opposite_growth": {"chemical_potentials_from_elements_at_0_K_eV": {"In": -1.64, "Se": -0.07}, "in_equilibrium_with": ["the phases into which the crystal would decompose, in its place", "solid MgSe from the Materials Project", "solid MgIn₂Se₄ from the Materials Project", "solid MgSe₂ from the Materials Project"], "adds_to_formation_energy_eV": 1.99}, "unpaired_electrons": {"+1": 0, "0": 1, "-1": 0}, "capture_of_a_carrier": {"charge_before": 0, "captures": "hole", "zero_phonon_line_eV": 0.92, "relaxation_energy_eV": 0.4, "mean_phonon_energy_meV": 15, "huang_rhys_factor": 25.7, "classical_barrier_to_nonradiative_capture_eV": 0.17, "emission_peak_if_radiative_eV": 0.52, "emission_width_at_300_K_eV": 0.34}}, "ground_state": {"method": "r²SCAN+rVV10", "program": "our DFT code", "energy_above_hull_meV_per_atom": 11, "magnetic_order": "none"}, "notes_on_the_results": {"notes": ["Aligned by the mean electrostatic potential, HSE06's valence-band top lies 0.27 eV below r²SCAN+rVV10's, and its conduction-band bottom 0.13 eV above r²SCAN+rVV10's, whose gap is 1.05 eV with the supercell's settings. Unless it is said below, a deep level stays put while those edges move, so its depth changes by that edge's shift.", "At a charge of −1, it has 3 In at 2.99 to 3.43 Å and 4 Se at 3.10 to 3.25 Å, where Se had 3 In at 2.63 Å, and lies 1.3 Å off the site. At a charge of 0, with one unpaired electron and 39% of the atoms' spin on one In and one Se, it has 4 Se at 2.97 to 3.07 Å and 2 In at 3.05 to 3.27 Å, where Se had 3 In at 2.63 Å (of which 1 In is now 4.02 Å away), and lies 1.8 Å off the site. At a charge of +1, it has 4 Se at 2.95 to 3.14 Å and 2 In at 3.22 to 3.49 Å, where Se had 3 In at 2.63 Å (of which 1 In is now 4.05 Å away), and lies 1.8 Å off the site.", "At a charge of −3 it or the atoms near it can rearrange, but the best such structure that was found misses being stable by 0.72 eV where it comes nearest: it has 3 In at 2.80 Å and 3 Se at 3.27 to 3.32 Å, where Se had 3 In at 2.63 Å, and lies 0.8 Å off the site.", "These energies put the crystal 11 meV per atom above its competing phases of other formulas, which is within the functional's error, so it is taken as level with them, which narrows the chemical potentials' range or fixes them.", "At a charge of 0 the defect can capture a hole from the valence-band top, which frees 0.92 eV. The atoms then move, by 8.7 amu^½ Å in mass-weighted distance, and give 0.40 eV to phonons, so the emission peaks at 0.52 eV. Of that relaxation, 0.11 eV is the correction for the cell's size, mostly for the ions' polarisation beyond it. The motion and its forces are only those within the cell. By the forces that set off that motion, the phonons' mean energy is 15 meV, and so the Huang–Rhys factor is 26. That makes the band 0.18 eV wide at half its height in the cold, and 0.34 eV at 300 K. The two states' parabolas cross 0.17 eV up, which is the classical barrier to capture without light. Any error in HSE06's gap passes into these energies. Stiff modes rule the phonons' mean energy, so the Huang–Rhys factor is a lower bound. In our tests in GaN, this method's emission peaks were 0.15 to 0.9 eV too low.", "It didn't settle on every site, so a lower one may have been missed. Not every starting structure settled in the search for a distortion that traps an electron at a charge of +1, so a lower state at a charge of 0 may have been missed.", "A separate search, for the crystal's doping limits, found this defect lower, with a formation energy at the valence-band top of −1.36 eV at a charge of +3, −0.11 eV at +2 and 0.91 eV at +1, though perhaps on another site. So a stable charge or a level may be missing or wrong here.", "The charge 0 is stable by only 0.04 eV, which is within this method's error, so it may not be stable at all. Only the nearest neighbours are listed, so longer bonds may be left out.", "The remaining notes are on the crystal's structure and ground state.", "At its size, the gap in r²SCAN+rVV10 is typically 20 to 40% too narrow, by our tests, and can be under half the real one."], "on_the_method": {"known_error": "This sort of defect wasn't checked systematically, but donors' levels deeper than 0.1 eV were 0.4 eV from measured ones on average, and anion vacancies' 0.6 eV; formation energies were 0.5 eV off for Schottky and Frenkel pairs, nearly all in halides, and a like calculation of neutral oxygen vacancies was 0.8 eV off."}}, "run_times": {"this_property": ["Our DFT code, r²SCAN single point, 2 runs (9 atoms): 5 s (72 k-points) and 7 s (225 k-points) on 4 vCPUs.", "Our DFT code, r²SCAN single point with band energies, 2 runs (9 atoms, 72 k-points): 6 s (bands at 4 k-points) and 10 s (bands at 59 k-points) on 4 vCPUs.", "Our DFT code, HSE06 single point (9 atoms, 98 k-points): 62 s on 16 vCPUs (Intel Xeon).", "Our DFT code, r²SCAN single point with band energies (9 atoms, 98 k-points, bands at 4 k-points): 7 s on 4 vCPUs (Intel Xeon 6975P-C).", "Our DFT code, r²SCAN DFPT Γ-point phonons, permittivity and Born charges with their ground state (9 atoms, 144 k-points, 288-point k-mesh for the density and further k-points of its own for the field's response): 3.3 min on 4 vCPUs (AMD EPYC 9R45).", "pydefect, finite-size charge corrections, 21 runs: 2 to 4 s each on 4 vCPUs, summing to 56 s.", "Its runs, timed or not, include those on the perfect crystal, and any on an element, but not those behind its hull of competing phases."]}}